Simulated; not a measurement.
{"material": "amorphous In₆₂Si₁₉Zn₁₉ oxide", "family": "amorphous oxide semiconductors", "design": {"base": "In", "second": "Zn", "second_percent": 19, "third": "Si", "third_percent": 19, "fourth": null, "fourth_percent": 0}, "nominal_atomic_percent": {"In": 24.8, "O": 60.0, "Si": 7.6, "Zn": 7.6}, "method": "One cell of this glass, which learned potentials quenched from the melt and DFT then relaxed. One cell's values scatter about the glass's. Springs kept the hot anions from pairing. So fast a quench leaves more disorder than a real glass has, and the composition may really crystallise or unmix. VASP then calculated the cells in r²SCAN+rVV10 at one k-point, without spin. A cell counts as relaxed if no force is over 0.15 eV/Å. A learned potential proposes how the ions follow a strain or a field, and directions in which it slides are pinned. That can leave one cell's modulus a fifth too high. The moduli are Voigt's averages, an upper bound. Neighbours are counted within 1.32 times the cation's usual distance to its three nearest anions, and their means are over the cations. The mean bond length averages each kind of bond's median. The formation energy is from the elements' crystals and molecules, whose runs had their own cutoff and k-meshes, with no correction. The electrons' responses are plain r²SCAN's. ε∞ is from our DFT code, by perturbation theory on a 3×3×3 mesh, with the cells as VASP had relaxed them. The ions' part of κ is VASP's, with Born charges from a finite field at one k-point. The spectrum is VASP's, of independent electrons on a 3×3×3 mesh, with the empty bands raised by HSE06's shift. Tauc's line is fitted where α is 30,000 to 200,000 per cm, and no gap is given where it ends well below the cells' lowest transitions. The index is at 633 nm, from our DFT code's ε∞, with that spectrum's dispersion.", "check_against_measurements": {"summary": "Against measurements on dense films and bulk glasses of oxides and oxynitrides, this method's mean error, and its root-mean-square error in a change, were: density 1% low and 5% (45 cases); Young's modulus 18% low and 21% (29 cases); index 1% high and 3% (34 cases); dielectric constant κ 3% low and 37% (76 cases); Tauc gap 13% low and 23% (31 cases, and 1 with no value). Over amorphous materials of all sorts, they were 1% high and 2% for 50 bond lengths, and 1% high and 13% for 53 coordination numbers. No formation energy or thermal conductivity was compared. Those cases had ε∞ from VASP's finite field at one k-point, so the index and κ with our DFT code's ε∞ haven't been compared with measurements.", "properties": {"density": {"bar": "met", "least_change_taken_as_resolved": "12%"}, "Young's modulus": {"bar": "missed, with an error in a change of 21% (23% among films), against a bar of 11% and 64% for predicting no change", "least_change_taken_as_resolved": "26%"}, "refractive index": {"bar": "missed, with an error in a change of 4.1% among films, against a bar of 3.5% and 19% for predicting no change", "least_change_taken_as_resolved": "7%"}, "dielectric constant κ": {"bar": "missed, with an error in a change of 37% (45% among films), against a bar of 15% and 90% for predicting no change", "least_change_taken_as_resolved": "57%"}, "mean bond length": {"bar": "missed, with an error in a change of 2.7% among films, against a bar of 2% and 22% for predicting no change", "least_change_taken_as_resolved": "4%"}, "mean coordination number": {"bar": "missed, with an error in a change of 13% (15% among films), against a bar of 10% and 69% for predicting no change", "least_change_taken_as_resolved": "17%"}}}, "atoms_in_the_cell": {"In": 26, "O": 63, "Si": 8, "Zn": 8}, "density_g_per_cm3": 5.878, "youngs_modulus_gpa": 99.919, "mean_coordination": 5.095, "mean_bond_length_angstrom": 2.059, "formation_energy_ev_per_atom": -2.024, "static_dielectric_constant": 14.778, "refractive_index": 2.02, "bulk_modulus_gpa": 104.645, "shear_modulus_gpa": 37.259, "electronic_dielectric_constant": 3.907, "hse06_gap_between_levels_at_gamma_ev": 2.409, "failures": [], "structure_from_the_learned_potential": {"cubic_cell_side_angstrom": 11.063, "positions_angstrom": {"In": [[9.633, 8.884, 7.446], [8.624, 5.52, 2.299], [6.448, 7.13, 7.521], [2.447, 0.372, 4.575], [8.184, 5.491, 9.726], [1.977, 1.642, 9.568], [7.706, 0.955, 8.0], [2.804, 6.451, 9.316], [7.289, 8.195, 3.34], [4.816, 1.742, 1.817], [9.953, 10.809, 10.413], [8.877, 3.916, 6.774], [3.631, 3.965, 3.84], [4.413, 4.241, 10.802], [10.166, 7.646, 11.006], [0.146, 1.058, 6.899], [2.462, 4.108, 6.946], [5.575, 4.121, 7.164], [8.036, 10.985, 2.076], [11.003, 9.422, 3.906], [3.752, 10.046, 7.754], [0.298, 3.655, 4.155], [7.022, 9.295, 9.857], [0.451, 1.477, 1.648], [1.513, 7.644, 5.928], [0.978, 4.542, 0.516]], "O": [[8.351, 2.281, 9.925], [4.174, 10.99, 1.105], [1.509, 2.486, 7.718], [6.776, 1.37, 1.399], [6.603, 4.651, 10.889], [1.546, 10.736, 8.244], [8.635, 9.311, 0.227], [2.788, 8.617, 9.082], [10.401, 7.907, 5.386], [10.023, 10.529, 6.195], [9.496, 7.17, 8.99], [6.872, 0.28, 6.092], [5.909, 2.243, 8.115], [0.56, 8.351, 7.764], [8.14, 7.756, 6.466], [7.088, 6.866, 1.816], [10.697, 1.404, 9.233], [5.453, 6.019, 6.096], [5.489, 8.837, 0.119], [9.772, 0.569, 1.203], [8.331, 6.509, 4.228], [4.029, 6.286, 0.062], [6.848, 3.051, 5.136], [3.844, 0.718, 8.966], [3.558, 7.789, 6.025], [1.206, 10.844, 2.817], [4.196, 6.178, 3.771], [6.376, 0.22, 9.538], [1.65, 5.988, 7.467], [9.893, 4.126, 8.828], [10.646, 5.506, 3.112], [8.817, 9.671, 3.61], [8.389, 1.333, 3.716], [10.813, 7.914, 1.96], [7.356, 4.998, 7.766], [9.427, 5.717, 0.381], [4.178, 3.315, 5.896], [1.455, 9.791, 5.366], [0.858, 1.738, 5.02], [1.38, 7.546, 3.844], [5.047, 2.278, 10.672], [9.349, 3.588, 4.696], [9.197, 1.933, 6.976], [5.731, 8.228, 4.743], [1.752, 6.011, 1.802], [1.954, 4.594, 4.934], [9.892, 5.667, 6.416], [1.209, 3.21, 2.338], [10.605, 3.08, 0.134], [6.809, 7.176, 9.551], [3.617, 8.745, 1.957], [8.681, 10.233, 8.729], [4.006, 1.665, 3.784], [6.177, 9.823, 2.475], [4.128, 11.005, 5.937], [4.05, 4.844, 8.53], [1.49, 0.486, 0.146], [5.679, 9.085, 7.773], [7.819, 3.654, 2.56], [0.888, 6.201, 10.184], [4.328, 3.758, 1.903], [0.338, 9.262, 10.2], [2.422, 3.516, 10.484]], "Si": [[1.286, 9.261, 8.883], [9.896, 2.759, 9.773], [5.263, 1.377, 9.369], [0.604, 6.722, 2.711], [4.634, 7.036, 5.086], [8.02, 2.889, 3.994], [4.931, 9.584, 1.429], [9.194, 6.839, 5.545]], "Zn": [[2.323, 10.22, 1.313], [5.326, 1.607, 5.431], [10.957, 5.959, 8.401], [3.504, 6.814, 1.995], [5.944, 6.802, 0.278], [7.304, 2.937, 0.478], [5.776, 9.805, 5.848], [8.577, 0.111, 5.162]]}}, "structure_relaxed_by_dft": {"cubic_cell_side_angstrom": 11.023, "positions_angstrom": {"In": [[9.584, 8.849, 7.432], [8.578, 5.497, 2.293], [6.403, 7.092, 7.515], [2.461, 0.355, 4.54], [8.163, 5.466, 9.693], [1.973, 1.639, 9.531], [7.702, 0.959, 7.989], [2.803, 6.431, 9.278], [7.252, 8.176, 3.322], [4.814, 1.728, 1.792], [9.985, 10.794, 10.414], [8.844, 3.887, 6.738], [3.586, 3.94, 3.798], [4.409, 4.23, 10.747], [10.143, 7.617, 10.979], [0.168, 1.025, 6.856], [2.475, 4.092, 6.927], [5.58, 4.085, 7.092], [8.009, 10.918, 2.032], [10.95, 9.419, 3.938], [3.735, 9.991, 7.705], [0.298, 3.656, 4.152], [7.019, 9.272, 9.838], [0.471, 1.485, 1.686], [1.505, 7.604, 5.921], [0.959, 4.548, 0.504]], "O": [[8.325, 2.285, 9.862], [4.108, 10.96, 1.079], [1.517, 2.466, 7.669], [6.752, 1.326, 1.331], [6.589, 4.628, 10.846], [1.512, 10.694, 8.222], [8.615, 9.315, 0.268], [2.79, 8.586, 9.047], [10.358, 7.872, 5.363], [9.988, 10.468, 6.149], [9.455, 7.149, 8.973], [6.85, 0.289, 6.093], [5.887, 2.227, 8.07], [0.548, 8.303, 7.753], [8.099, 7.715, 6.457], [7.06, 6.85, 1.8], [10.672, 1.41, 9.186], [5.448, 5.984, 6.059], [5.462, 8.82, 0.112], [9.733, 0.631, 1.219], [8.273, 6.476, 4.213], [4.01, 6.269, 0.061], [6.827, 3.073, 5.158], [3.817, 0.7, 8.91], [3.553, 7.751, 6.039], [1.2, 10.786, 2.811], [4.175, 6.146, 3.755], [6.354, 0.213, 9.503], [1.654, 5.959, 7.446], [9.879, 4.122, 8.789], [10.599, 5.495, 3.122], [8.778, 9.638, 3.6], [8.268, 1.314, 3.694], [10.769, 7.902, 1.968], [7.34, 4.974, 7.741], [9.414, 5.679, 0.391], [4.151, 3.288, 5.85], [1.464, 9.769, 5.388], [0.852, 1.723, 4.968], [1.39, 7.535, 3.846], [4.989, 2.261, 10.618], [9.311, 3.555, 4.654], [9.187, 1.911, 6.932], [5.7, 8.206, 4.717], [1.741, 5.992, 1.805], [1.943, 4.603, 4.929], [9.867, 5.63, 6.379], [1.252, 3.225, 2.343], [10.567, 3.072, 0.147], [6.799, 7.158, 9.532], [3.578, 8.714, 1.946], [8.693, 10.217, 8.727], [3.999, 1.647, 3.75], [6.124, 9.808, 2.475], [4.118, 10.953, 5.902], [4.074, 4.843, 8.491], [1.426, 0.479, 0.134], [5.668, 9.053, 7.757], [7.752, 3.637, 2.541], [0.891, 6.211, 10.157], [4.336, 3.752, 1.885], [0.366, 9.212, 10.206], [2.403, 3.522, 10.425]], "Si": [[1.281, 9.218, 8.865], [9.874, 2.758, 9.735], [5.235, 1.36, 9.32], [0.601, 6.712, 2.719], [4.617, 7.005, 5.068], [7.962, 2.877, 3.977], [4.887, 9.565, 1.416], [9.148, 6.806, 5.524]], "Zn": [[2.264, 10.14, 1.273], [5.301, 1.579, 5.421], [10.922, 5.937, 8.372], [3.498, 6.785, 1.985], [5.915, 6.785, 0.272], [7.295, 2.921, 0.478], [5.784, 9.766, 5.831], [8.539, 0.118, 5.141]]}}, "run_times": ["r²SCAN response to a field in our DFT code, 4 runs (105 atoms): 28 to 31 s each on one H100."]}